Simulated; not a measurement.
{"formula": "CeP", "space_group": "Fm-3m", "property": "Raman spectrum", "method": {"name": "harmonic modes at Γ, from force constants by displacements in r²SCAN+rVV10", "program": "The DFT code, with our own scripts for the modes and their symmetries", "known_error": "In our tests on 8 metals, half of 23 measured Raman lines were met within 2.1%, but three were 13 to 15% off."}, "notes": ["Scattering by magnons is left out.", "The k-points can move a metal's low modes far: in our tests a denser mesh raised one by half in one metal, and made a large imaginary one real in another.", "The remaining notes are on the crystal's structure and ground state.", "r²SCAN leaves the 4f electron of trivalent Ce at the Fermi level, which can make an insulator a metal. A partly filled 4f shell has several states in r²SCAN, and a calculation can end in one that is up to 0.1 eV per atom above the lowest.", "r²SCAN+rVV10 can give a metal moments that are too large, or that the real one lacks, and can choose the wrong order."], "caution": "Some of these results are doubtful; see the notes after them.", "structure": {"cell": {"a": 5.895}, "sites": [["Ce", "4a", 0, 0, 0], ["P", "4b", 0.5, 0.5, 0.5]], "relaxed_in": "r²SCAN+rVV10", "starting_structure": "a measured one from the Crystallography Open Database"}, "values": {"lines_allowed_by_symmetry": 0, "strongest_line_cm-1": null, "strongest_line_percent_of_area": null, "strongest_line_efficiency_1e-9_per_cm_per_sr": 0, "total_efficiency_1e-9_per_cm_per_sr": 0, "lines": [], "optical_modes_by_where_symmetry_allows_them": {"infrared": "T1u"}}, "ground_state": {"method": "r²SCAN+rVV10", "program": "dft", "energy_above_hull_meV_per_atom": 0, "magnetic_order": "ferromagnetic", "kind_of_order_is_decided_in_this_method": false}, "notes_on_the_results": {"notes": ["There is no first-order Raman line. Weaker scattering by pairs of phonons isn't calculated.", "Its harmonic spectrum, by frozen waves, isn't settled, since shifts of the atoms by about 0.003 Å changed the energy or the moments by more than harmonic forces allow. So its stability isn't known, and the same may have spoilt the numbers here.", "The remaining notes are on the crystal's structure and ground state.", "The magnetic order is undecided, since the lowest states are too close to rank with confidence."]}, "run_times": {"this_property": ["r²SCAN+rVV10 finite-difference Γ-point phonons with their ground state (2 atoms, 16×16×16 k-mesh, spin-polarised): 41 s on 16 vCPUs (Intel Xeon)."]}}